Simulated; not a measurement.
{"formula": "Tl4TeCl2", "space_group": "I-42d", "property": "band gap", "method": {"name": "HSE06, without phonons or spin–orbit coupling, but for the values that name the coupling", "program": "dft", "known_error": "In our tests on ten halides of Tl or Pb, HSE06 without spin–orbit coupling missed the measured gap by 0.3 eV on average, either way."}, "notes": ["HSE06's band edges were sought on its k-mesh, at points where the ground state's bands lie at or near their edges, and where its own levels pointed to a narrower gap. So a place that symmetry doesn't fix is usually taken from those bands, and is only rough.", "The change that spin–orbit coupling makes to the gap is from HSE06 made self-consistent with it.", "In our tests on five halides of Tl or Pb, HSE06's gap with the coupling was 0.4 to 1.0 eV narrower than the measured one.", "Coordinates of k are in the reciprocal axes of the conventional cell."], "structure": {"cell": {"a": 9.509, "c": 9.775}, "sites": [["Tl", "16e", 0.071, 0.1715, 0.31], ["Te", "4a", 0, 0, 0], ["Cl", "8d", 0.3438, 0.25, 0.125]], "relaxed_in": "r²SCAN+rVV10", "starting_structure": "a calculated one from the Alexandria database"}, "values": {"band_gap_eV": 1.49, "gap_type": "indirect", "valence_top_at": "near k = (0, 0, 0.13)", "conduction_bottom_at": "near k = (0.36, 0, 0)", "least_direct_gap_eV": 1.72, "least_direct_gap_at": "near k = (0.31, 0, 0)", "band_gap_with_spin_orbit_eV": 1.17, "least_direct_gap_with_spin_orbit_eV": 1.43}, "ground_state": {"method": "r²SCAN+rVV10", "program": "dft", "energy_above_hull_meV_per_atom": 26, "band_gap_eV": 1.29, "band_gap_with_spin_orbit_eV": 0.99, "magnetic_order": "none"}, "notes_on_the_results": {"notes": ["At their nearest, the two edges' k-points lie 0.25 Å⁻¹ apart."]}, "run_times": {"this_property": ["HSE06 single point with band energies, 2 runs (14 atoms, bands at 4 k-points): 32 s (2×2×2 k-mesh) and 79 s (32 k-points) on 16 vCPUs.", "HSE06+SOC single point with band energies (14 atoms, 2×2×2 k-mesh, bands at 4 k-points): 91 s on 32 vCPUs (AMD EPYC).", "Together these used 78 vCPU-minutes."]}}